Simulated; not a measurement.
{"title": "N₂H₄(g) + C₂H₅* → N₂H₃* + C₂H₆(g), at a surface Ga atom on otherwise H-covered GaN(0001)", "sort": "exchange with a surface group", "process": "epitaxy on GaN from the vapour, or its doping, pretreatment or contamination", "equation": "N₂H₄(g) + C₂H₅* → N₂H₃* + C₂H₆(g)", "surface": "H-covered GaN(0001): the face that ends in Ga. Three top atoms in four bear H, except at the reacting site. The site is two neighbouring top atoms (Ga and Ga), of which the first bears C₂H₅ and the second H. The step takes place at the first of those two atoms. In the equation, * marks a group on the surface.", "molecules": ["hydrazine"], "series": [{"series": "exchange with a surface group, as the reaction changes (crystal: GaN; face: (0001); cover of the other sites: H; other atom's group: H; at a surface Ga atom, with one top atom in four uncovered)", "what_changes": "the reaction", "here": "N₂H₄(g) + C₂H₅* → N₂H₃* + C₂H₆(g)"}, {"series": "exchange with a surface group, as the crystal changes (reaction: N₂H₄(g) + C₂H₅* → N₂H₃* + C₂H₆(g); face: (0001); cover of the other sites: H; other atom's group: H)", "what_changes": "the crystal", "here": "GaN, at a surface Ga atom, with one top atom in four uncovered"}], "method": {"slab": "The slab has 8 atomic layers, and was built at the bulk's r²SCAN+rVV10 lattice constants. Its lowest two layers are held, as is the underside's ending of H on three dangling bonds in four and BF₃ on the fourth. The top's reconstruction and cover were chosen, and weren't tested against others. For this record DFT relaxed all but the 45 held atoms of the slab's 132 (Ga₄₈B₃C₂H₂₂N₄₈F₉), in a periodic cell of 11.01 by 11.01 Å at 120° (1.05 nm²) that is 27.5 Å high.", "dft": "Plane-wave PAW DFT in our DFT code, with a cutoff of 570 eV (around which the plane waves fade out), a 2×2 mesh of k-points shifted from Γ by 0.5 and 0.5 of a step, Gaussian smearing of 0.02 eV and a dipole correction. Each gas is one molecule in a box, at the same cutoff. Structures were converged on r²SCAN+rVV10's own forces, to 0.03 eV/Å unless a doubt says otherwise, by our optimiser, in which a learned potential only chooses the next point. Each energy is then a single point with a search for lower electronic states, magnetic ones included. The values in HSE06-D3(BJ), rev-vdW-DF2, RPBE and ωB97M-V are such single points on r²SCAN+rVV10's structures, and not those methods' own minima or saddles. RPBE has no dispersion term, so can put a state that dispersion binds, as it does a large adsorbed molecule, far too high.", "search": "Paths were searched with the potential PET-MAD (PET-MAD-S 1.6, learned from r²SCAN without spin), with D3(BJ) added. From 2 choices of reacting atoms it relaxed 112 poses with the bonds half made, tried to climb from 16 of them to saddles, and drove the bonds from 10 other starts, and found 26 paths, repeats included. A first search, which drew the gas to the group's own site, gave a higher path. This one drew it to the bare atoms beside that site. 3 of the lowest paths were then tried in DFT. The record gives one that runs downhill from the gas if there is one, and otherwise the lowest, preferring those without side reactions. Each saddle has a negative curvature in DFT, and was followed down on both sides. A lower path, or another reaction altogether, may exist. Any barrier between the gas and the path's start wasn't searched for in DFT.", "zero_point_terms": "They are harmonic, from the vibrations of 20 atoms at and around the reacting bonds, with all the others held. Each is for r²SCAN+rVV10's own states, and needn't suit a method whose value is between others.", "warnings": "The optimiser's points go through the program's interface for dynamics, which can warn of a trajectory's energy whenever the search jumps to an unrelated structure. A real change of electronic state at a given structure shows against its single point, and is then listed as a doubt."}, "known_errors": ["This sort of step hasn't been checked against measurements. Where 17 of our saddles' energies from the gas were set against experiments, mostly for small molecules on silicon and metals, r²SCAN+rVV10 was off by 0.38 eV on average (70% of their mean size), and too low in 16. On the same structures the error was 0.30 eV (55%) in rev-vdW-DF2, 0.28 eV (51%) in RPBE.", "In 94 random steps of this kind, a second search with two to four times the tries found a path more than 0.1 eV lower, or one with no barrier, in 6, where barriers averaged 1.0 eV. Six slower ones hadn't ended, and neither search can find a mechanism that wasn't among its routes.", "On our structures, mostly of non-metals, VASP's single points repeated 133 of r²SCAN+rVV10's barriers to 0.008 eV on average (1% of their mean size), and 159 reaction energies to 0.012 eV (1%). A finer k-mesh moved such values by under 0.01 eV on average (under 1%), and by 0.17 eV at most.", "Energies are electronic ones, extrapolated to no smearing, with no zero-point, thermal or entropy terms and no spin–orbit coupling. They hold for this slab and coverage, and the slab's size wasn't varied for this case."], "doubts": ["Some of these results are doubtful; see the notes after them."], "reacting_bonds": {"site_and_mechanism": "the molecule's H atom bonds to the surface group's C atom, and the rest of the molecule stays on the surface", "bonds_to_form": ["H135–C126"], "bonds_to_break": ["N134–H135", "Ga6–C126"], "pairs_that_the_search_drew_together": ["N134–Ga1"]}, "outcome": "One saddle was found on the path.", "values": [{"quantity": "barrier", "definition": "The energy of the saddle less that of the adsorbed complex. The path itself starts 0.25 eV above the latter, and no barrier between those two was calculated.", "eV": {"r²SCAN+rVV10": 1.5, "HSE06-D3(BJ)": 1.58, "rev-vdW-DF2": 1.42, "RPBE": 1.36, "ωB97M-V": 1.72}, "agreement": "The slab's 4 methods with dispersion span 0.30 eV, or 20% of r²SCAN+rVV10's value.", "zero_point_term_to_add_eV": {"r²SCAN+rVV10": -0.15}}, {"quantity": "saddle's energy from the gas", "definition": "The energy of the saddle less that of the reactants apart. It's negative where the saddle lies below the gas's level.", "eV": {"r²SCAN+rVV10": -0.46, "HSE06-D3(BJ)": -0.37, "rev-vdW-DF2": -0.31, "RPBE": 0.37, "ωB97M-V": -0.22}, "agreement": "The slab's 4 methods with dispersion agree on the sign, and span 0.24 eV, or 52% of r²SCAN+rVV10's value. RPBE, without dispersion, has the opposite sign to r²SCAN+rVV10.", "zero_point_term_to_add_eV": {"r²SCAN+rVV10": -0.04}}, {"quantity": "reverse barrier", "definition": "The energy of the saddle less that of the path's end.", "eV": {"r²SCAN+rVV10": 0.28, "HSE06-D3(BJ)": 0.3, "rev-vdW-DF2": 0.33, "RPBE": 0.54, "ωB97M-V": 0.43}, "agreement": "The slab's 4 methods with dispersion span 0.15 eV, or 54% of r²SCAN+rVV10's value.", "zero_point_term_to_add_eV": {"r²SCAN+rVV10": -0.07}}, {"quantity": "adsorption energy", "definition": "The energy of the adsorbed complex less that of the reactants apart. It's negative where the gas binds, before it reacts. Only places near the reacting sites were searched.", "eV": {"r²SCAN+rVV10": -1.96, "HSE06-D3(BJ)": -1.95, "rev-vdW-DF2": -1.73, "RPBE": -1.0, "ωB97M-V": -1.94}, "agreement": "The slab's 4 methods with dispersion agree on the sign, and span 0.23 eV, or 12% of r²SCAN+rVV10's value. RPBE, without dispersion, has the same sign as r²SCAN+rVV10.", "zero_point_term_to_add_eV": {"r²SCAN+rVV10": 0.11}}, {"quantity": "reaction energy", "definition": "The energy of the products apart less that of the reactants apart. It's negative where the step releases energy. The surface after was relaxed from this path's end, and may not be in its lowest form.", "eV": {"r²SCAN+rVV10": -0.63, "HSE06-D3(BJ)": -0.53, "rev-vdW-DF2": -0.64, "RPBE": -0.75, "ωB97M-V": -0.43}, "agreement": "The slab's 4 methods with dispersion agree on the sign, and span 0.21 eV, or 33% of r²SCAN+rVV10's value. RPBE, without dispersion, has the same sign as r²SCAN+rVV10.", "zero_point_term_to_add_eV": {"r²SCAN+rVV10": 0.02}}, {"quantity": "reaction energy to the lowest product found", "definition": "The same equation's energy, to the lowest product found, which DFT relaxed from a like state that this or another case had reached on the same face. This case's series take this value. In it Ga1 is bonded to N13, N23 and N16; Ga6 is bonded to N134, N20, N17 and N16; N134 is bonded to H136, N133 and Ga6. It's also held by Ga10–N133.", "eV": {"r²SCAN+rVV10": -1.58, "HSE06-D3(BJ)": -1.48, "rev-vdW-DF2": -1.44, "RPBE": -1.39, "ωB97M-V": -1.51}, "agreement": "The slab's 4 methods with dispersion agree on the sign, and span 0.14 eV, or 9% of r²SCAN+rVV10's value. RPBE, without dispersion, has the same sign as r²SCAN+rVV10."}, {"quantity": "reaction energy before anything leaves", "definition": "The energy of the path's end less that of the reactants apart.", "eV": {"r²SCAN+rVV10": -0.74, "HSE06-D3(BJ)": -0.67, "rev-vdW-DF2": -0.64, "RPBE": -0.17, "ωB97M-V": -0.66}, "agreement": "The slab's 4 methods with dispersion agree on the sign, and span 0.10 eV, or 14% of r²SCAN+rVV10's value. RPBE, without dispersion, has the same sign as r²SCAN+rVV10.", "zero_point_term_to_add_eV": {"r²SCAN+rVV10": 0.02}}, {"quantity": "desorption energy of what leaves", "definition": "The energy of the products apart less that of the path's end. It includes the surface's relaxation afterwards, and no barrier to it was searched for.", "eV": {"r²SCAN+rVV10": 0.11, "HSE06-D3(BJ)": 0.15, "rev-vdW-DF2": 0.0, "RPBE": -0.57, "ωB97M-V": 0.22}, "agreement": "The slab's 4 methods with dispersion span 0.22 eV, or 200% of r²SCAN+rVV10's value. RPBE, without dispersion, has the opposite sign to r²SCAN+rVV10.", "zero_point_term_to_add_eV": {"r²SCAN+rVV10": -0.01}}], "rate_constants": {"about": "log₁₀ of rates in s⁻¹ over one saddle at one site, by harmonic transition-state theory. Each takes its method's energies, and r²SCAN+rVV10's quantum vibrations of the atoms that the zero-point terms cover, with those under 50 cm⁻¹ raised to that. The spread is that of the methods with dispersion. It isn't the whole error, since tunnelling, other paths, anharmonic motion and the other atoms' entropy are left out. None is given where a barrier is too low for the theory, or from a molecule that the method binds by under 3kT. They haven't been checked against measurements, and aren't rates of growth or etching.", "tables": [{"of": "From the gas over the saddle. It's for a free site and an ideal gas at 1 Torr, and holds while adsorbed molecules mostly desorb again. None is given where they would mostly fill the site.", "rates": [{"celsius": 700, "log10_per_second": {"r²SCAN+rVV10": 3.8, "HSE06-D3(BJ)": 3.4, "rev-vdW-DF2": 3.1, "RPBE": -0.4, "ωB97M-V": 2.6}, "spread_in_decades": 1.2}, {"celsius": 900, "log10_per_second": {"r²SCAN+rVV10": 3.5, "HSE06-D3(BJ)": 3.1, "rev-vdW-DF2": 2.9, "RPBE": 0.0, "ωB97M-V": 2.5}, "spread_in_decades": 1.0}, {"celsius": 1100, "log10_per_second": {"r²SCAN+rVV10": 3.3, "HSE06-D3(BJ)": 3.0, "rev-vdW-DF2": 2.8, "RPBE": 0.3, "ωB97M-V": 2.5}, "spread_in_decades": 0.8}]}, {"of": "From the adsorbed complex over the saddle. The molecule can desorb instead, so this doesn't rank gases by how readily they react.", "rates": [{"celsius": 700, "log10_per_second": {"r²SCAN+rVV10": 5.6, "HSE06-D3(BJ)": 5.3, "rev-vdW-DF2": 6.1, "RPBE": 6.4, "ωB97M-V": 4.5}, "spread_in_decades": 1.6}, {"celsius": 900, "log10_per_second": {"r²SCAN+rVV10": 6.9, "HSE06-D3(BJ)": 6.6, "rev-vdW-DF2": 7.2, "RPBE": 7.5, "ωB97M-V": 5.9}, "spread_in_decades": 1.3}, {"celsius": 1100, "log10_per_second": {"r²SCAN+rVV10": 7.8, "HSE06-D3(BJ)": 7.5, "rev-vdW-DF2": 8.1, "RPBE": 8.3, "ωB97M-V": 7.0}, "spread_in_decades": 1.1}]}]}, "states": {"about": "All of these are r²SCAN+rVV10's, unless a key names another method. An atom's number is its place in the cell, and a bonded neighbour is any atom within about 1.3 times the sum of the covalent radii, which at a saddle can be a mere contact. Energies count from the surface before the step, with any arriving gas far away. An imaginary wavenumber is from DFT's curvature along a direction that the optimiser's model gave, so its size is a lower limit. Stiff vibrations are the harmonic ones above 1300 cm⁻¹, of the atoms around the reacting bonds alone. A slab's gap and edges are those of the whole thin slab at its k-points, surface states and underside included, so they aren't the material's own. Those points omit Γ, so they can overstate even the slab's gap, and serve only to compare states. Where a molecule has no bound empty level, its LUMO is a state of its box. The dipole is the whole cell's, and is positive where its positive end is on top.", "in_order": [{"state": "the surface before the step", "is": "a minimum", "lengths_Å": {"Ga6–C126": 1.98}, "bonded_neighbours_Å": {"Ga1": "N16 1.88, N23 1.89, N13 1.89", "Ga6": "N17 1.98, N16 1.99, N20 2.00, C126 1.98", "C126": "H131 1.09, H132 1.09, C127 1.53, Ga6 1.98"}, "bader_charges_e": {"Ga1": 1.6, "Ga6": 1.53, "C126": -0.36}, "gap_eV": {"r²SCAN+rVV10": 3.23, "HSE06-D3(BJ)": 4.11}, "band_edges_from_the_vacuum_eV": {"r²SCAN+rVV10": {"highest_filled": -6.77, "lowest_empty": -3.55}, "HSE06-D3(BJ)": {"highest_filled": -7.3, "lowest_empty": -3.19}}, "dipole_e_Å": 0.84}, {"state": "the arriving gas", "is": "a molecule of N₂H₄", "lengths_Å": {"N134–H135": 1.01}, "stiff_vibrations_per_cm": [1305, 1338, 1673, 1688, 3439, 3453, 3548, 3554], "bonded_neighbours_Å": {"N134": "H135 1.01, H136 1.02, N133 1.43", "H135": "N134 1.01"}, "bader_charges_e": {"N134": -0.69, "H135": 0.35}, "homo_lumo_gap_eV": {"r²SCAN+rVV10": 5.76, "HSE06-D3(BJ)": 6.3}}, {"state": "the adsorbed complex", "is": "a minimum off the path, the lowest that was found with the gas whole, which may lie at another site", "energy_eV": -1.96, "lengths_Å": {"N134–H135": 1.02, "N134–Ga10": 2.06, "H136–Ga10": 2.55}, "bonded_neighbours_Å": {"Ga10": "N20 1.92, N24 1.92, N22 1.93, N134 2.06", "N134": "H135 1.02, H136 1.02, N133 1.46, Ga10 2.06", "H135": "N134 1.02", "H136": "N134 1.02"}, "bader_charges_e": {"Ga10": 1.66, "N134": -0.83, "H135": 0.42, "H136": 0.43, "sum over the atoms from the gas": 0.12}, "gap_eV": {"r²SCAN+rVV10": 3.32, "HSE06-D3(BJ)": 4.21}, "dipole_e_Å": 1.05, "other_bonds_since_the_reactants": "Ga10–N134 formed"}, {"state": "the path's start", "is": "a minimum", "energy_eV": -1.71, "lengths_Å": {"H135–C126": 3.11, "N134–H135": 1.02, "Ga6–C126": 2.0, "N134–Ga1": 2.06}}, {"state": "the saddle", "is": "a saddle", "energy_eV": -0.46, "lengths_Å": {"H135–C126": 1.3, "N134–H135": 1.51, "Ga6–C126": 2.24, "N134–Ga1": 1.93}, "angles_deg": {"N134–H135–C126": 158, "Ga6–C126–H135": 68}, "imaginary_wavenumber_per_cm": 965, "bonded_neighbours_Å": {"Ga1": "N134 1.93, N23 1.94, N13 1.94, N16 1.97", "Ga6": "N16 1.92, N17 1.93, N20 1.95, C126 2.24", "C126": "H132 1.09, H131 1.10, H135 1.30, C127 1.54, Ga6 2.24", "N134": "H136 1.02, N133 1.44, Ga1 1.93", "H135": "C126 1.30"}, "bader_charges_e": {"Ga1": 1.66, "Ga6": 1.63, "C126": -0.39, "N134": -0.89, "H135": 0.31}, "gap_eV": {"r²SCAN+rVV10": 2.41, "HSE06-D3(BJ)": 3.38}, "dipole_e_Å": 0.91}, {"state": "the path's end", "is": "a minimum", "energy_eV": -0.74, "lengths_Å": {"H135–C126": 1.12, "N134–H135": 2.46, "Ga6–C126": 2.89, "N134–Ga1": 1.87}, "bonded_neighbours_Å": {"Ga1": "N134 1.87, N13 1.96, N23 1.97, N16 1.99", "Ga6": "N16 1.88, N17 1.89, N20 1.91", "C126": "H132 1.09, H131 1.09, H135 1.12, C127 1.52", "N134": "H136 1.01, N133 1.43, Ga1 1.87", "H135": "C126 1.12"}, "bader_charges_e": {"Ga1": 1.66, "Ga6": 1.62, "C126": 0.02, "N134": -0.93, "H135": -0.09}, "gap_eV": {"r²SCAN+rVV10": 1.94, "HSE06-D3(BJ)": 2.93}, "dipole_e_Å": 0.8}, {"state": "the surface after the step", "is": "a minimum", "lengths_Å": {"N134–Ga1": 2.14}, "stiff_vibrations_per_cm": [1511, 1660, 3329, 3418, 3507], "bonded_neighbours_Å": {"Ga1": "N13 1.94, N16 1.94, N23 1.97, N134 2.14", "Ga6": "N16 1.92, N17 1.93, N20 1.99, N134 2.09", "N134": "H136 1.02, N133 1.44, Ga6 2.09, Ga1 2.14"}, "bader_charges_e": {"Ga1": 1.6, "Ga6": 1.64, "N134": -0.91}, "gap_eV": {"r²SCAN+rVV10": 2.64, "HSE06-D3(BJ)": 3.6}, "band_edges_from_the_vacuum_eV": {"r²SCAN+rVV10": {"highest_filled": -6.09, "lowest_empty": -3.45}, "HSE06-D3(BJ)": {"highest_filled": -6.71, "lowest_empty": -3.11}}, "dipole_e_Å": 0.91, "other_bonds_since_the_reactants": "Ga6–N134 formed"}, {"state": "the leaving gas", "is": "a molecule of C₂H₆", "lengths_Å": {"H135–C126": 1.09}, "bonded_neighbours_Å": {"C126": "H131 1.09, H135 1.09, H132 1.09, C127 1.52", "H135": "C126 1.09"}, "bader_charges_e": {"C126": 0.06, "H135": -0.02}, "homo_lumo_gap_eV": {"r²SCAN+rVV10": 8.38, "HSE06-D3(BJ)": 8.78}}]}, "structures": {"about": "Positions in Å of the reacting groups and the atoms that hold them, with the vacuum along +z. The slab is periodic in its plane, so two bonded atoms may be printed a cell apart. The minima and saddles are r²SCAN+rVV10's.", "the path's start": "Ga1 3.67 -0.01 16.32; Ga6 3.66 3.18 16.57; N13 1.83 0.00 15.79; N16 4.58 1.60 15.80; N17 1.84 3.18 15.78; N20 4.61 4.74 15.76; N23 4.60 -1.60 15.74; C126 3.49 3.53 18.53; C127 4.46 3.08 19.62; H128 4.26 3.62 20.55; H129 4.35 2.02 19.88; H130 5.51 3.25 19.36; H131 3.47 4.63 18.54; H132 2.48 3.24 18.80; N133 2.84 -0.03 19.34; N134 3.92 -0.11 18.36; H135 4.60 0.62 18.62; H136 4.42 -0.98 18.55; H137 2.24 0.73 19.03; H138 2.28 -0.87 19.18", "the saddle": "Ga1 3.66 0.00 16.41; Ga6 3.67 3.13 16.38; N13 1.82 0.00 15.78; N16 4.61 1.59 15.74; N17 1.83 3.17 15.79; N20 4.59 4.74 15.78; N23 4.58 -1.59 15.77; C126 3.52 3.23 18.61; C127 4.41 3.06 19.85; H128 4.23 3.86 20.56; H129 4.19 2.11 20.34; H130 5.47 3.07 19.58; H131 3.73 4.25 18.24; H132 2.46 3.24 18.87; N133 2.91 0.00 19.32; N134 3.76 0.50 18.26; H135 3.65 2.01 18.19; H136 4.71 0.43 18.61; H137 1.97 0.35 19.13; H138 2.85 -1.01 19.26", "the path's end": "Ga1 3.66 0.00 16.47; Ga6 3.66 3.14 16.19; N13 1.82 -0.01 15.79; N16 4.62 1.59 15.74; N17 1.82 3.17 15.78; N20 4.60 4.76 15.78; N23 4.58 -1.59 15.77; C126 3.62 3.73 19.01; C127 4.42 3.21 20.19; H128 4.34 3.90 21.03; H129 4.03 2.24 20.51; H130 5.47 3.10 19.93; H131 4.02 4.68 18.63; H132 2.56 3.86 19.24; N133 2.93 -0.11 19.35; N134 3.68 0.48 18.28; H135 3.65 2.94 18.23; H136 4.60 0.71 18.64; H137 1.97 0.19 19.25; H138 2.93 -1.12 19.27"}, "notes_on_the_results": {"doubts": ["In the adsorbed complex, from which the barrier counts, the gas is bonded to Ga10 and not to the reacting site. It binds there by 1.96 eV in r²SCAN+rVV10, so much of that value may be its release, and not the reaction's own barrier."]}, "run_times": ["relaxations with the learned potential PET-MAD and D3(BJ) (132 atoms): 31 s on 8 vCPUs (AMD EPYC).", "search for the step's paths with the learned potential PET-MAD and D3(BJ), 2 runs (138 atoms): 1,092 to 1,846 s each on 16 vCPUs (AMD EPYC, Intel Xeon).", "r²SCAN+rVV10 relaxation in our DFT code, with the learned potential PET-MAD choosing the steps, 14 runs (130 to 138 atoms): 83 to 378 s each on 16 vCPUs (AMD EPYC, Intel Xeon).", "r²SCAN+rVV10 single point in our DFT code, with a search for lower electronic states, 20 runs (130 to 138 atoms): 159 to 505 s each on 16 vCPUs (AMD EPYC, Intel Xeon, Intel Xeon 6975P-C).", "r²SCAN+rVV10 relaxation of a molecule in our DFT code, with the learned potential PET-MAD choosing the steps, 3 runs (6 to 8 atoms): 15 to 30 s each on 8 vCPUs (AMD EPYC, Intel Xeon).", "r²SCAN+rVV10 single point of a molecule in our DFT code, with a search for lower electronic states, 3 runs (6 to 8 atoms): 13 to 49 s each on 8 vCPUs (AMD EPYC, Intel Xeon).", "r²SCAN+rVV10 search for saddles and their ends in our DFT code, with the learned potential PET-MAD choosing the steps, 2 runs (138 atoms): 1,958 to 2,856 s each on 16 vCPUs (AMD EPYC, Intel Xeon).", "rev-vdW-DF2 single point in our DFT code, with a search for lower electronic states, 2 runs (130 to 132 atoms): 188 to 291 s each on 16 vCPUs (AMD EPYC, AMD EPYC 9755).", "RPBE single point in our DFT code, with a search for lower electronic states, 2 runs (130 to 132 atoms): 96 to 308 s each on 16 vCPUs (AMD EPYC, Intel Xeon).", "HSE06-D3(BJ) single point in our DFT code, with a search for lower electronic states (130 atoms): 28 s on one H100.", "ωB97M-V single point in our DFT code, with a search for lower electronic states (130 atoms): 79 s on one H100.", "rev-vdW-DF2 single point of a molecule in our DFT code, with a search for lower electronic states, 3 runs (6 to 8 atoms): 24 to 37 s each on 8 vCPUs (Intel Xeon).", "RPBE single point of a molecule in our DFT code, with a search for lower electronic states, 3 runs (6 to 8 atoms): 14 to 21 s each on 8 vCPUs (Intel Xeon).", "HSE06-D3(BJ) single point of a molecule in our DFT code, with a search for lower electronic states, 3 runs (6 to 8 atoms): 21 to 41 s each on 8 vCPUs (Intel Xeon).", "ωB97M-V single point of a molecule in our DFT code, with a search for lower electronic states, 3 runs (6 to 8 atoms): 62 to 73 s each on 8 vCPUs (Intel Xeon).", "HSE06-D3(BJ) single point in our DFT code, with a search for lower electronic states (132 atoms): 2,538 s on 16 vCPUs (Intel Xeon).", "a run of our DFT code that needed more memory, 2 runs (130 to 132 atoms): 1,589 to 4,321 s each on 16 vCPUs (AMD EPYC, Intel Xeon).", "ωB97M-V single point in our DFT code, with a search for lower electronic states (132 atoms): 3,373 s on 32 vCPUs (AMD EPYC 9755).", "rev-vdW-DF2 single points on 4 structures in our DFT code, with a search for lower electronic states, 2 runs (138 atoms): 811 to 1,183 s each on 16 vCPUs (Intel Xeon).", "RPBE single points on 4 structures in our DFT code, with a search for lower electronic states, 2 runs (138 atoms): 378 to 646 s each on 16 vCPUs (AMD EPYC, Intel Xeon).", "HSE06-D3(BJ) single points on 4 structures in our DFT code, with a search for lower electronic states (138 atoms): 107 s on one H100.", "ωB97M-V single points on 4 structures in our DFT code, with a search for lower electronic states, 2 runs (138 atoms): 271 to 335 s each on one H100.", "r²SCAN+rVV10 force constants by finite differences in our DFT code, 10 runs (130 to 138 atoms): 1,743 to 4,274 s each on 16 vCPUs (Intel Xeon, Intel Xeon 6975P-C).", "r²SCAN+rVV10 force constants by finite differences in our DFT code, 3 runs (6 to 8 atoms): 130 to 208 s each on 8 vCPUs (AMD EPYC, AMD EPYC 9755, Intel Xeon).", "HSE06-D3(BJ) single points on 4 structures in our DFT code, with a search for lower electronic states (138 atoms): 6,373 s on 16 vCPUs (Intel Xeon).", "search for the lowest product with the learned potential PET-MAD and D3(BJ) (138 atoms): 329 s on 16 vCPUs (AMD EPYC)."]}